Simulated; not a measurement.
{"formula": "Rb2H2Te", "space_group": "C2/c", "property": "lattice thermal conductivity", "of": {"temperature_K": 600}, "method": {"name": "the phonons' Boltzmann equation by relaxation times, with three-phonon and isotope scattering, and wave-like tunnelling between branches, on forces from r²SCAN+rVV10", "program": "The DFT code and phono3py 4.13, with our own scripts for the force constants", "known_error": "In our tests near 300 K, some in PBEsol, crystals that were too anharmonic for this method or had imaginary modes came out at 0.3 to 4 times the measured value."}, "notes": ["The crystal is taken as perfectly ordered, and any mixing of its elements on one kind of site, as in a solid solution, would usually lower the conductivity, and greatly if their masses differ widely.", "Hydrogen's zero-point motion is large, and its effect on the force constants is left out.", "The values leave out spin–orbit coupling.", "The remaining notes are on the crystal's structure and ground state.", "The gap in r²SCAN+rVV10 is typically 20 to 30% too narrow, by our tests.", "With spin–orbit coupling a gap in r²SCAN+rVV10 is usually too narrow, so it needn't be nearer the real one than the gap without."], "caution": "Some of these results are doubtful; see the notes after them.", "values": {"conductivity_W_per_m_K": null}, "structure": {"cell": {"a": 10.52, "b": 5.945, "c": 10.32, "beta": 110.76}, "sites": [["Rb", "8f", 0.1274, 0.2319, 0.1278], ["H", "8f", 0.2236, 0.294, 0.4835], ["Te", "4e", 0, 0.7278, 0.25]], "relaxed_in": "r²SCAN+rVV10", "starting_structure": "a calculated one from the Alexandria database"}, "ground_state": {"method": "r²SCAN+rVV10", "program": "dft", "energy_above_hull_meV_per_atom": 0, "magnetic_order": "none"}, "notes_on_the_results": {"notes": ["The conductivity isn't settled, since the fitted force constants give imaginary phonons, among them one of 49i cm⁻¹ at Γ, with 99% of its kinetic energy on H, so the crystal is probably unstable at 0 K in this method.", "With the imaginary modes simply left out, phono3py gives 1.1 W/(m K) at 600 K, as a mean over directions, with principal values from 0.78 to 1.3. That is by relaxation times and tunnelling, and without four-phonon scattering. It may be far off, and counts as no value. In our test in DFT, five real crystals with modes of up to 110i cm⁻¹ came out at 0.3 to 1.9 times their measured conductivities.", "Its harmonic spectrum, by frozen waves, leaves it unsettled whether any mode is imaginary. The lowest came out at 47i cm⁻¹ at Γ."]}, "run_times": {"this_property": ["Drawing of randomly displaced supercells: 1 s on 4 vCPUs (Intel Xeon).", "r²SCAN+rVV10 single point, 136 runs: from 5 s (30 atoms, 2×2×2 k-mesh) to 37 s (50 atoms, 12 k-points) on 16 vCPUs (Intel Xeon), summing to 35 min.", "r²SCAN+rVV10 single point, 10 runs (30 atoms, 6 k-points): 15 to 21 s each on 4 vCPUs (Intel Xeon), summing to 2.9 min.", "r²SCAN DFPT permittivity and Born charges with their ground state (10 atoms, 32 k-points, further k-points of its own for the field's response): 19 s on 16 vCPUs (Intel Xeon).", "phono3py, harmonic phonons, after a fit of force constants to given forces (10 atoms, 1,078 q-points): 46 s on 16 vCPUs (AMD EPYC).", "phono3py, phonon Boltzmann transport by relaxation times with three-phonon scattering, after a fit of force constants to given forces (10 atoms, 1,078 q-points): 4.2 min on 16 vCPUs (AMD EPYC).", "Together these used 11 vCPU-hours."]}}